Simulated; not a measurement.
{"formula": "AgPdAs2O7", "space_group": "C2", "property": "lattice thermal conductivity", "of": {"temperature_K": 300}, "method": {"name": "harmonic phonons by finite displacements in r²SCAN", "program": "Our DFT code for the forces and phonopy 4.13 for the interpolation, with our own scripts for the force constants and sums", "known_error": "In our tests of r²SCAN, 11 of 136 crystals with a measured structure had an imaginary mode, and in 7 crystals whose lowest mode was at 20i to 73i cm⁻¹, VASP's lay within 9 cm⁻¹ of it."}, "notes": ["Wavevectors q are in the reciprocal axes of the conventional cell. After ≡ comes the shortest equivalent one.", "The remaining notes are on the crystal's structure and ground state.", "r²SCAN can choose the wrong magnetic order, or give one to a crystal that really has none."], "caution": "The crystal's structure or ground state is in some doubt; see the notes after the results.", "structure": {"cell": {"a": 6.909, "b": 8.795, "c": 4.739, "beta": 98.82}, "sites": [["Ag", "2a", 0, 0, 0], ["Pd", "2a", 0, 0.6092, 0], ["As", "4c", 0.222, 0.272, 0.417], ["O", "2b", 0, 0.1992, 0.5], ["O", "4c", 0.1263, 0.7872, 0.2697], ["O", "4c", 0.1935, 0.4344, 0.2375], ["O", "4c", 0.2256, 0.6163, 0.7777]], "relaxed_in": "r²SCAN", "starting_structure": "a calculated one from the Open Quantum Materials Database"}, "values": {"conductivity_W_per_m_K": null}, "ground_state": {"method": "r²SCAN", "program": "our DFT code", "energy_above_hull_meV_per_atom": 60, "magnetic_order": "antiferromagnetic"}, "notes_on_the_results": {"notes": ["No conductivity was calculated, since the Boltzmann equation needs every phonon to be real.", "There are imaginary modes at 1 of the 6 wavevectors that were calculated. The lowest calculated mode is 24i cm⁻¹ at the zone-boundary point q = (1, 0, 0) ≡ (0, 1, 0). It has 52% of its kinetic energy on As and 38% on O. So the crystal would probably distort at 0 K, unless zero-point motion prevents it. Heat can make such a structure stable, which harmonic phonons can't show.", "The remaining notes are on the crystal's structure and ground state.", "Without a U, the gap in r²SCAN of a compound with moments on an open d shell can be several times too narrow."]}, "run_times": {"this_property": ["Our DFT code, r²SCAN single point, 155 runs (spin-polarised): from 43 s (22 atoms, 192 k-points) to 5.5 min (44 atoms, 96 k-points) on 16 vCPUs, summing to 4.5 h.", "Our DFT code, PBEsol+U single point, 12 runs (22 atoms, spin-polarised): from 11 s (18 k-points, light settings) to 48 s (45 k-points) on 4 vCPUs (AMD EPYC), summing to 4.5 min.", "Our DFT code, PBEsol+U single point, 2 runs (22 atoms, spin-polarised): 13 s (147 k-points) and 20 s (144 k-points) on 16 vCPUs (AMD EPYC).", "Our DFT code, PBEsol+U search for the lowest filling of the orbitals, 2 runs (22 atoms, 12 k-points, spin-polarised, light settings): 8 to 20 s each on 4 vCPUs (AMD EPYC).", "Our DFT code, PBEsol+U relaxation (22 atoms, 72 k-points, spin-polarised, 7 steps): 36 s on 16 vCPUs (AMD EPYC).", "Our DFT code, PBEsol+U single point with band energies, 2 runs (22 atoms, 147 k-points, spin-polarised): 25 s (bands at 27 k-points) and 55 s (bands at 145 k-points) on 16 vCPUs (AMD EPYC).", "Our DFT code, PBEsol+U DFPT permittivity and Born charges with their ground state (22 atoms, 147 k-points, further k-points of its own for the field's response, spin-polarised): 2.8 min on 16 vCPUs (AMD EPYC).", "phonopy, phonon spectrum and thermal properties from given force constants (11 atoms): 8 s on 4 vCPUs (Intel Xeon).", "phonopy, phonon density of states from given force constants (11 atoms): 4 s on 4 vCPUs (Intel Xeon).", "Together these used 74 vCPU-hours."]}}